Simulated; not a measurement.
{"formula": "Mn3FeN4", "space_group": "I-42m", "property": "a calculation that gave no result", "of": {"calculation": "a search for hops corrected by DFT", "settings": {"ion": "N", "by": "vacancy", "directions": 3}}, "method": {"name": "a search for hops corrected by DFT, for the crystal as relaxed in r²SCAN", "program": "UPET 0.3.1, and the DFT code"}, "notes": ["The remaining notes are on the crystal's structure and ground state.", "r²SCAN can give a metal moments that are too large, or that the real one lacks, and can choose the wrong order.", "r²SCAN's large moments on Mn made several metals' volumes over 5% too large in our tests."], "structure": {"cell": {"a": 4.427, "c": 8.998}, "sites": [["Mn", "2a", 0, 0, 0], ["Mn", "4d", 0, 0.5, 0.25], ["Fe", "2b", 0, 0, 0.5], ["N", "8i", 0.252, 0.252, 0.377]], "relaxed_in": "r²SCAN", "starting_structure": "a calculated one from the Alexandria database"}, "ground_state": {"method": "r²SCAN", "program": "dft", "energy_above_hull_meV_per_atom": 69, "magnetic_order": "ferrimagnetic"}, "notes_on_the_results": {"notes": ["No barrier is given for N by vacancies in all three directions, since DFT didn't settle the saddle in 10 steps from the learned potential's structure. The search ran in the learned potential PET-OMat, in a supercell of 64 atoms that repeats every 8.9 Å, with the crystal's lattice held. The vacancy is neutral, since the crystal is a metal. Energies are counted from the vacancy's lowest form, and the potential's values, in the same supercell, are in brackets. Those values and all of the potential's other figures below come from structures that the potential relaxed and DFT didn't. The hops calculated in r²SCAN are one of 3.18 Å along ⟨201⟩, with its saddle at 1.73 eV (1.45); one of 4.50 Å along c, at 3.23 eV (1.50). DFT's steps broke off before they had settled the saddle at 1.73 eV, so that energy is only the last step's, and is no result. The potential's own energies, on structures that it relaxed and DFT didn't, give 1.50 eV in this supercell. DFT has no energy for the saddle that limits the path, so none of its figures counts as a value. In the supercell the potential has 1.50 eV for the saddle that limits its own easiest path, and on the same structures, with no atom moved, a second potential, MACE-MPA-0, has 0.75 eV."]}, "run_times": {"this_calculation": ["The learned potential PET-OMat, relaxations and nudged elastic bands for a vacancy's hops, then single points of the smaller cell in MACE-MPA-0 (63 atoms, at least 8 paths, minima and saddles relaxed again with 319 atoms): 11 min on 16 vCPUs (AMD EPYC).", "The learned potential PET-OMat, finite-difference Hessian to precondition DFT's steps, 3 runs (63 atoms): 32 to 74 s each on 4 vCPUs, summing to 2.9 min.", "r²SCAN single point, 30 runs (63 atoms, 75 k-points, spin-polarised): 92 s to 6.7 min each on 16 vCPUs, summing to 87 min.", "Together these used 26 vCPU-hours."]}}